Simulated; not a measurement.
{"formula": "ZrSeS", "space_group": "P3m1", "property": "an insulator's gap by self-consistent GW, the same whatever the starting functional", "method": {"name": "QSGW, starting from the crystal as relaxed in r²SCAN+rVV10", "program": "VASP 6.6.1; our DFT code", "as_run": ["QSGW, by VASP on top of our DFT code's G₀W₀, on the structure that r²SCAN+rVV10 relaxed in our DFT code, without spin–orbit coupling or phonons. Starting from HSE06, the levels and orbitals are iterated in both G and the screening."], "by_quantity": ["band gap, least direct gap: QSGW"], "in_general": "Quasiparticle self-consistent GW iterates the levels and orbitals until they reproduce themselves, so it doesn't depend on the starting functional. Its screening lacks the attraction between electrons and holes and is too weak, so its gaps were 0.55 eV wider than measured ones on average over 154 crystals (Großmann and colleagues, 2025). Spin–orbit coupling and phonons, which both narrow gaps, are left out. Our DFT code calculates the first step and VASP the further cycles. Our own scripts extrapolate the first step in plane waves and k-points, add the cycles' change, corrected for their coarse mesh, and interpolate onto denser bands.", "caveats": ["Real crystals have S and Se mixed at random. This is an ordered model, with S on one side of each layer and Se on the other."]}, "notes": ["QSGW, by VASP on top of our DFT code's G₀W₀, on the structure that r²SCAN+rVV10 relaxed in our DFT code, without spin–orbit coupling or phonons. Starting from HSE06, the levels and orbitals are iterated in both G and the screening."], "structure": {"cell": {"a": 3.731, "c": 6.029}, "sites": [["Zr", "1a", 0, 0, 0], ["Se", "1b", "1/3", "2/3", 0.2686], ["S", "1c", "2/3", "1/3", 0.7697]], "relaxed_in": "r²SCAN+rVV10", "starting_structure": "a calculated one from the Materials Project"}, "values": {"band_gap_by_QSGW_in_eV": 1.77, "least_direct_gap_by_QSGW_in_eV": 2.46}, "notes_on_the_results": {"notes": ["Band gap by QSGW: 1.77 eV, indirect, from Γ to L. The least direct gap is 2.46 eV, at Γ.", "Between the two edge states HSE06 gives a gap of 1.31 eV, one step of GW from it gives 1.71 and QSGW gives 1.77."], "on_the_method": {"caveats": ["The numerical error is about ±0.09 eV, its largest part from the first step's extrapolations."], "uncertainty_of_the_calculation": {"band gap": "0.09 eV"}}}, "run_times": {"this_calculation": ["Our DFT code, G₀W₀@HSE06 quasiparticle energies with their ground state (3 atoms, 144 k-points, 182 bands, 100 eV screening cutoff): 44 s on 4 vCPUs (AMD EPYC).", "Our DFT code, G₀W₀@HSE06 quasiparticle energies with their ground state (3 atoms, 240 k-points, 182 bands, 100 eV screening cutoff): 24 s on 16 vCPUs (AMD EPYC).", "Our DFT code, G₀W₀@r²SCAN quasiparticle energies with their ground state, 4 runs (3 atoms, 9 k-points): from 6 s (182 bands, 100 eV screening cutoff) to 41 s (1,337 bands, 400 eV screening cutoff) on 4 vCPUs (Intel Xeon), summing to 70 s.", "Our DFT code, r²SCAN+rVV10 single point with band energies, 2 runs (3 atoms, 375 k-points): 5 s (bands at 48 k-points) and 8 s (bands at 5 k-points) on 4 vCPUs (Intel Xeon)."]}}